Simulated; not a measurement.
{"formula": "LiAc3Fe2O9", "space_group": "P-3m1", "property": "electric field gradients and quadrupole couplings", "method": {"name": "r²SCAN+U (U = 2.5 eV on Fe)", "program": "dft", "known_error": "In our tests on 74 crystals, none a known magnet or with a U, 83 quadrupole couplings lay typically 10% from the measured ones, but small ones can be far off, and in four salts with nearly degenerate d orbitals Fe's Mössbauer splittings were mostly 1.6 to 3 times too large."}, "notes": ["The gradients are for atoms at rest. Vzz is the tensor's principal value of largest size. A coupling is the size of eQVzz/h, for the isotope's tabulated quadrupole moment Q (Stone, IAEA, INDC(NDS)-0833, 2021). A site's number counts its element's sites in the structure's order.", "We haven't compared a gradient at Ac1 and Ac2 with measurement, so the known error doesn't cover it.", "The gradients are those of the magnetic state, whose order, uneven filling of the orbitals or slight distortion can give a site a gradient or an asymmetry that the structure's symmetry forbids. Where it makes a site's atoms differ, the largest is given. An NQR line leaves out the hyperfine field of that order, which would split it.", "The values leave out spin–orbit coupling.", "The remaining notes are on the crystal's structure and ground state.", "r²SCAN+U can choose the wrong magnetic order, or give one to a crystal that really has none."], "caution": "The crystal's structure or ground state is in some doubt; see the notes after the results.", "structure": {"cell": {"a": 5.551, "c": 6.812}, "sites": [["Li", "1a", 0, 0, 0], ["Fe", "2d", "1/3", "2/3", 0.329], ["Ac", "1b", 0, 0, 0.5], ["Ac", "2d", "1/3", "2/3", 0.844], ["O", "3f", 0.5, 0, 0.5], ["O", "6i", 0.1718, 0.8282, 0.1754]], "relaxed_in": "r²SCAN+U (U = 2.5 eV on Fe)", "starting_structure": "a calculated one from the Alexandria database"}, "values": {"sites": {"Li": {"Vzz_1e21_V_per_m2": -0.07, "asymmetry": 0.0, "Vzz_axis": "along c", "isotope": "7Li", "quadrupole_coupling_size_MHz": 0.066, "highest_NQR_line_MHz": 0.033}, "Fe": {"Vzz_1e21_V_per_m2": 1.06, "asymmetry": 0.0}, "Ac1": {"Vzz_1e21_V_per_m2": -6.87, "asymmetry": 0.0}, "Ac2": {"Vzz_1e21_V_per_m2": 4.0, "asymmetry": 0.0}, "O1": {"Vzz_1e21_V_per_m2": 10.1, "asymmetry": 0.02, "isotope": "17O", "quadrupole_coupling_size_MHz": 6.23, "highest_NQR_line_MHz": 1.87}, "O2": {"Vzz_1e21_V_per_m2": 5.56, "asymmetry": 0.02, "isotope": "17O", "quadrupole_coupling_size_MHz": 3.44, "highest_NQR_line_MHz": 1.03}}}, "ground_state": {"method": "r²SCAN+U", "program": "dft", "energy_above_hull_meV_per_atom": 29, "magnetic_order": "ferromagnetic"}, "notes_on_the_results": {"notes": ["At Fe, Ac1, Ac2, O1 and O2, a coarser mesh of k-points may change the gradient by up to a quarter, or by 0.04 × 10²¹ V/m² where it is small.", "The remaining notes are on the crystal's structure and ground state.", "The Fe ions lie on a symmetry axis and, by a rough count from the net moment, may have their d level partly filled, and no run started from a Jahn–Teller distortion that alternates from ion to ion. So r²SCAN+U could have missed a gap that needs such a distortion, or an order of the orbitals or charges.", "The electrons with a U may settle in several states, and this is the lowest that a search found in this cell.", "The crystal comes out as a metal with its U, which suits insulators: a U favours moments, and an order of charges or orbitals that would open a gap can be missed."]}, "run_times": {"this_property": ["r²SCAN+U single point with electric field gradients, 2 runs (15 atoms, spin-polarised): 52 s (486 k-points) and 72 s (1,152 k-points) on 16 vCPUs (Intel Xeon)."]}}